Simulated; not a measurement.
{"formula": "Mg3Hf2ZrN6", "space_group": "C2/m", "property": "orbital make-up of the electronic states", "method": {"name": "r²SCAN, with Löwdin's projections of the states", "program": "our DFT code", "known_error": "In our tests on 61 crystals, our DFT code and VASP agreed within 0.05 eV on a centre and 1 point on a share nine times in ten, but another choice of orbitals often changes a share by 10 to 60% of itself, and typically moves a centre by 0.1 eV, or by 0.3 for an early metal's d and 0.7 for a metal's p."}, "notes": ["Our DFT code projects the states on free atoms' orbitals, made orthogonal by Löwdin's method, and our own script averages over energy, so counts and shares are approximate.", "A shell's centre is the mean energy of the middle 80% of its filled states, over all its element's atoms, and its marks are the means around their 10% and 90% points. Its count includes its share of the bonds, so a formally empty shell has one too.", "What a shell has below the lowest energy that is counted, as in the 2s bands of N, O and F, is left out, so its count can be short.", "Energies are from the valence-band top, and states are counted down to −12 eV. A shell may have gaps between its marks, so its centre is a mean and needn't be a level. Weight in a distant band can pull a mark far out, and the centre too.", "The shares of the highest filled and the lowest empty state are means over any states that are degenerate with them. Those within 0.3 eV can differ, since a flatter band nearby can outweigh that state.", "The rest of the states lies in shells that aren't named, such as most elements' outer s, or in no orbital, as between the atoms. Most metals' empty p shells aren't projected on, so their neighbours' counts and shares take in part of that weight.", "These states are calculated without spin–orbit coupling, which would split Hf 5d.", "The remaining notes are on the crystal's structure and ground state.", "The gap in r²SCAN is typically 20 to 30% too narrow, by our tests."], "structure": {"cell": {"a": 5.529, "b": 9.576, "c": 5.443, "beta": 109.79}, "sites": [["Mg", "2a", 0, 0, 0], ["Mg", "4g", 0, 0.333, 0], ["Hf", "4h", 0, 0.1667, 0.5], ["Zr", "2d", 0, 0.5, 0.5], ["N", "4i", 0.2437, 0, 0.7377], ["N", "8j", 0.2468, 0.3322, 0.7372]], "relaxed_in": "r²SCAN", "starting_structure": "a calculated one from the Alexandria database"}, "values": {"filled_shells": {"Hf 5d": {"electrons_per_atom": 2.1, "centre_eV": -3.27, "lower_mark_eV": -4.9, "upper_mark_eV": -1.6}, "Zr 4d": {"electrons_per_atom": 2.1, "centre_eV": -3.25, "lower_mark_eV": -5.0, "upper_mark_eV": -1.5}, "N 2p": {"electrons_per_atom": 4.5, "centre_eV": -2.47, "lower_mark_eV": -4.5, "upper_mark_eV": -0.8}}, "shares_within_0.3_eV_of_the_valence_band_top_percent": {"N 2p": 94, "Hf 5d": 1, "Zr 4d": 1, "the rest": 4}, "shares_within_0.3_eV_of_the_conduction_band_bottom_percent": {"Hf 5d": 44, "Zr 4d": 29, "N 2p": 17, "the rest": 10}, "shares_of_the_highest_filled_state_percent": {"N 2p": 97, "the rest": 3}, "shares_of_the_lowest_empty_state_percent": {"Hf 5d": 46, "Zr 4d": 29, "N 2p": 15, "the rest": 10}}, "ground_state": {"method": "r²SCAN", "program": "our DFT code", "energy_above_hull_meV_per_atom": 13, "magnetic_order": "none"}, "run_times": {"this_property": ["Our DFT code, r²SCAN single point with density of states (12 atoms, 180 k-points, 1,584-point k-mesh for the density of states): 25 s on 16 vCPUs (AMD EPYC)."]}}